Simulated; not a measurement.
{"formula": "ErZn", "space_group": "Pm-3m", "property": "orbital make-up of the electronic states", "method": {"name": "r²SCAN, with Löwdin's projections of the states", "program": "our DFT code", "known_error": "In our tests on 61 crystals, our DFT code and VASP agreed within 0.05 eV on a centre and 1 point on a share nine times in ten, but another choice of orbitals often changes a share by 10 to 60% of itself, and typically moves a centre by 0.1 eV, or by 0.3 for an early metal's d and 0.7 for a metal's p."}, "notes": ["Our DFT code projects the states on free atoms' orbitals, made orthogonal by Löwdin's method, and our own script averages over energy, so counts and shares are approximate.", "A shell's centre is the mean energy of the middle 80% of its filled states, over all its element's atoms, and its marks are the means around their 10% and 90% points. Its count includes its share of the bonds, so a formally empty shell has one too.", "In our tests against measurement (in arXiv:1505.05245 and arXiv:2007.11150), r²SCAN put the d states of Zn and Cd 1.6 to 3.2 eV too high.", "Energies are from the Fermi level, and states are counted down to −17 eV. A shell may have gaps between its marks, so its centre is a mean and needn't be a level. Weight in a distant band can pull a mark far out, and the centre too.", "Densities of states are of both spins, and are converged to about 5%, except beside narrow peaks and in dips. Those at the Fermi level are averaged over about 0.1 eV, so beside a steep edge they take in its tail.", "The rest of the states lies in shells that aren't named, such as most elements' outer s, or in no orbital, as between the atoms. Most metals' empty p shells aren't projected on, so their neighbours' counts and shares take in part of that weight.", "The d shell of Er is wide enough to take in part of the neighbours' states, so its weight in the filled states and at the Fermi level can be too high.", "The remaining notes are on the crystal's structure and ground state.", "Er is calculated as trivalent, with its 4f electrons held in the core, so their moment and levels are left out. Its PAW file is pslibrary's, regenerated with an added f projector that was set by agreement with VASP."], "values": {"filled_shells": {"Er 5d": {"electrons_per_atom": 2.6, "centre_eV": -1.92, "lower_mark_eV": -5.0, "upper_mark_eV": -0.3}, "Zn 3d": {"electrons_per_atom": 9.9, "centre_eV": -7.27, "lower_mark_eV": -7.4, "upper_mark_eV": -7.1}}, "states_at_the_fermi_level_per_eV_per_atom": 0.85, "mean_states_per_eV_per_atom_in_ranges_from_the_fermi_level": {"−1.5 to 0 eV": 0.6, "−0.3 to 0 eV": 0.73, "0 to 0.3 eV": 0.86, "0 to 1.5 eV": 0.58}, "shares_at_the_fermi_level_percent": {"Er 5d": 77, "Zn 3d": 1, "the rest": 21}, "states_at_the_fermi_level_per_eV_per_atom_of_its_element": {"Er 5d": 1.31, "Zn 3d": 0.024}}, "structure": {"cell": {"a": 3.509}, "sites": [["Er", "1a", 0, 0, 0], ["Zn", "1b", 0.5, 0.5, 0.5]], "relaxed_in": "r²SCAN", "starting_structure": "a calculated one from the Materials Project"}, "ground_state": {"method": "r²SCAN", "program": "our DFT code", "energy_above_hull_meV_per_atom": 0, "magnetic_order_without_4f_moments": "none"}, "notes_on_the_results": {"notes": ["Within 1.5 eV of the Fermi level the density of states, per eV and atom and averaged over about 0.1 eV, is highest (1.07) at the upper end of that range. Within 1.5 eV of the Fermi level it is lowest (0.15) at +0.95 eV."]}, "run_times": {"this_property": ["Our DFT code, r²SCAN single point with density of states (2 atoms, 10×10×10 k-mesh, 19×19×19 k-mesh for the density of states): 6 s on 4 vCPUs (AMD EPYC)."]}}